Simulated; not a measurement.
{"formula": "IrSn", "space_group": "P6_3/mmc", "property": "Mössbauer parameters", "of": {"nucleus": "119Sn"}, "method": {"name": "r²SCAN", "program": "dft", "known_error": "In our tests its isomer shifts missed 27 measured ones by 0.12 mm/s on average, and its splittings were typically a quarter off, and too large for tin(II)."}, "notes": ["The parameters are for atoms at rest. The splitting has the sign of eQVzz, for the excited nucleus's tabulated quadrupole moment Q of −132 mb (Stone, IAEA, INDC(NDS)-0833, 2021).", "The isomer shift is against CaSnO₃ or SnO₂, from the density at the nucleus by a straight line that is fitted to measured shifts. How well it ranks similar crystals hasn't been tested.", "Spin–orbit coupling is left out, which can move the gradients at and beside Ir and Sn. In our tests it moved some heavy elements' by next to nothing, and Bi's in Bi₂Se₃ by over half."], "structure": {"cell": {"a": 3.989, "c": 5.634}, "sites": [["Ir", "2a", 0, 0, 0], ["Sn", "2c", "1/3", "2/3", 0.25]], "relaxed_in": "r²SCAN", "starting_structure": "a measured one from the Crystallography Open Database"}, "values": {"sites": {"Sn": {"isomer_shift_mm_per_s": 1.58, "quadrupole_splitting_mm_per_s": -0.49, "Vzz_1e21_V_per_m2": 5.92, "asymmetry": 0, "Vzz_axis": "along c"}}}, "ground_state": {"method": "r²SCAN", "program": "dft", "energy_above_hull_meV_per_atom": 0, "magnetic_order": "none"}, "notes_on_the_results": {"notes": ["By Löwdin's projections, Sn's valence shell holds 1.42 s and 2.54 p electrons, of which the p orbital along the axis of Vzz holds 0.81 electrons, and the two across it 0.86 each on average. These counts move charge from anions to cations, so they compare only between sites with like neighbours, and to about 0.03 electron. So small an imbalance says little about the gradient. In a few test crystals an s electron was worth about +3.6 mm/s of shift, and a p electron −0.4."]}, "run_times": {"this_property": ["r²SCAN single point with electric field gradients (4 atoms, 15,680 k-points): 7 s on 16 vCPUs (AMD EPYC).", "r²SCAN single point with electric field gradients (4 atoms, 6,615 k-points): 19 s on 4 vCPUs (Intel Xeon).", "r²SCAN single point (4 atoms, 3,468 k-points): 18 s on 4 vCPUs (Intel Xeon).", "Together these used 4.3 vCPU-minutes."]}}